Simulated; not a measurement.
{"formula": "NiZnGa", "space_group": "Amm2", "property": "optical response and colour of a metal", "method": {"name": "r²SCAN", "program": "dft", "known_error": "In our tests on 21 metals, its reflectance near 633 nm missed the measured one by 4 percentage points in the median, but by 19 to 28 in copper, TiN and AuAl₂, and in an earlier test by 38 in VN."}, "notes": ["The spectrum is that of independent particles, without local fields or spin–orbit coupling. The free electrons' damping isn't calculated, but taken as 0.1 eV. The transitions between bands are smeared by 0.1 eV, and their lifetimes, which would smooth peaks and dips, are left out.", "A reflectance is a flat surface's at normal incidence, and the colour is that of its mirror reflection in daylight. They and ε are means over polarisations. The film is free-standing and has that mean ε, and the sunlight is AM1.5G. The sphere is far smaller than the wavelength, and a value for a range is a mean over photon energy. The dip is the lowest clear local minimum from 390 to 750 nm, and its place is only rough.", "The lowest plasmon is taken as the first energy at which ε₁ rises through zero with an ε₂ under 2, or under 5 if that zero is sharp. The strongest peak of energy loss can lie far higher. Over 8 eV ε₁ often grazes zero, so the plasmon can be many eV wide, and another zero could have counted. Its energy hasn't been tested against measurement."], "values": {"unscreened_plasma_energy_of_free_electrons_eV": 6.26, "least_unscreened_plasma_energy_over_polarisations_eV": 5.23, "polarisation_of_plasmon_and_onset": "along c", "lowest_plasmon_eV": 14.06, "interband_onset_eV": null, "reflectance_percent": {"450 nm": 40, "550 nm": 40, "633 nm": 53, "650 nm": 54}, "permittivity_at_633_nm": {"ε1": -2.4, "ε2": 8.7}, "dip_in_reflectance": {"wavelength_nm": 400, "reflectance_percent": 39}, "interband_ε2": {"0.5 eV": 32, "0.75 eV": 15, "1 eV": 15, "1.25 eV": 16, "1.5 eV": 12, "2 eV": 8.1, "3 eV": 13, "5 eV": 8.7}, "plasmonic_quality_−ε1/ε2_at_633_nm": 0.27, "colour_CIELAB": {"L*": 72, "a*": 8, "b*": 4, "C*": 9}, "sunlight_absorbed_by_an_opaque_piece_percent": 39, "daylight_through_a_10_nm_film_percent": 45, "width_of_hyperbolic_range_eV": 0.0, "absorption_of_a_small_sphere_in_water_um2_per_um3": {"400 to 700 nm": 21, "700 to 1350 nm": 6.9}, "mean_interband_ε2_from_800_to_2500_nm": 16}, "structure": {"cell": {"a": 4.139, "b": 5.159, "c": 8.287}, "sites": [["Ni", "4d", 0, 0.2458, 0], ["Zn", "2a", 0, 0, 0.2532], ["Zn", "2b", 0.5, 0, 0.4858], ["Ga", "2a", 0, 0, 0.7462], ["Ga", "2b", 0.5, 0, 0.0108]], "relaxed_in": "r²SCAN", "starting_structure": "a calculated one from the Alexandria database"}, "ground_state": {"method": "r²SCAN", "program": "dft", "energy_above_hull_meV_per_atom": 45, "magnetic_order": "none"}, "notes_on_the_results": {"notes": ["The free electrons' plasma energy is 6.26 eV (6.7 along a, 5.2 along b and 6.7 along c). The plasmon is given for light polarised along c, where the crystal conducts best. That polarisation's ε₁ first rises through zero at 2.64 eV, but with an ε₂ of 8.1 that is too damped to count as a plasmon. The lowest zero that is sharp, or has little loss, is the plasmon at 14.06 eV.", "Up to 8 eV, the mean ε₂ of the transitions between bands has a local peak of 17 at 3.4 eV. For light polarised along c, the ε₂ of the transitions between bands is already over 1 at 0.3 eV, the lowest energy that is looked at, so no onset is given. A clear window, in which it stays under 1 just above the plasmon, is looked for only where the plasmon lies under 5 eV.", "At 633 nm, by axis, ε is −7.5 + 6.8i along a, 6.0 + 10i along b and −5.6 + 8.9i along c. Depending on the polarisation, it reflects 66% along a, 37% along b and 57% along c, a contrast of 29 points.", "Between 0.5 and 5 eV, a small sphere of it in water absorbs with its most prominent peak at 2.12 eV, where its cross-section for each volume is 26 μm² per μm³ and ε is −3.3 + 5.8i for the polarisation that absorbs most. By 5 eV that cross-section has risen further, to 62. The sphere's plasmon needs ε₁ near −3.5 and a small ε₂.", "From 1.66 eV to 2.69 eV, ε₁ is negative for one polarisation and positive for another, and that is the widest of several such stretches. But to count as hyperbolic it has to be larger in size than ε₂ in both, and no such range is 0.05 eV wide. Within that stretch it comes nearest at 1.96 eV, where ε is −7.5 + 6.8i along a, 6.0 + 10i along b and −5.6 + 8.9i along c."]}, "run_times": {"this_property": ["r²SCAN single point with independent-particle optics (6 atoms, 672 k-points, 336-point k-mesh for the optics, 82 bands, k·p interpolation between the k-points): 83 s on 4 vCPUs (AMD EPYC)."]}}